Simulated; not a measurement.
{"formula": "Si3N4", "space_group": "P31c", "property": "point defect", "of": {"defect": "Y on Si's site", "site": ["Si", "6c", 0.082, 0.5125, 0]}, "method": {"name": "HSE06 supercell at one k-point, with the atoms relaxed from where r²SCAN left them after a search in PBEsol, and corrected for its size, with r²SCAN's changes of energy in a larger supercell of 168 atoms", "program": "VASP 6.6.1, with our DFT code for the band gap and the permittivities, and pydefect 0.10.1 for the correction", "known_error": "This sort of defect wasn't checked systematically, but donors' levels deeper than 0.1 eV were 0.3 eV from measured ones on average, and anion vacancies' 0.5 eV; those tests had no larger supercell and no relaxation in the hybrid. This method failed a later check on impurities of many sorts, though it would have passed without the cases in Ge. It missed 11 of 52 measured levels, and we allowed at most a fifth. With each missed one put at a band edge, it was off by 17% of the gap on average, and a guess of mid-gap by 24%. That leaves out 54 more, which it hadn't settled or hadn't been run for. Of the 33 in hosts other than Ge it missed 2, and was off by 9%, against that guess's 24%."}, "notes": ["The remaining notes are on the crystal's structure and ground state.", "The gap in r²SCAN is typically 20 to 30% too narrow, by our tests."], "caution": "Some of these results are doubtful; see the notes after them.", "values": {"host_band_gap_eV": 6.13, "stable_charges": [2, 1, 0, -1], "transition_levels": [{"charges": "+2/+1", "above_valence_band_eV": 0.29, "below_conduction_band_eV": 5.85}, {"charges": "+1/0", "above_valence_band_eV": 0.36, "below_conduction_band_eV": 5.78}, {"charges": "0/-1", "above_valence_band_eV": 1.48, "below_conduction_band_eV": 4.66}], "capture_of_a_carrier": {"charge_before": 0, "captures": "electron", "zero_phonon_line_eV": 4.66, "relaxation_energy_eV": 1.75, "mean_phonon_energy_meV": null, "huang_rhys_factor": null, "classical_barrier_to_nonradiative_capture_eV": null, "emission_peak_if_radiative_eV": 2.91, "emission_width_at_300_K_eV": 0.87}}, "structure": {"cell": {"a": 7.752, "c": 5.62}, "sites": [["Si", "6c", 0.082, 0.5125, 0], ["Si", "6c", 0.0863, 0.8329, 0.2921], ["N", "2a", 0, 0, 0.2927], ["N", "2b", "1/3", "2/3", 0.9444], ["N", "6c", 0.0034, 0.6852, 0.0386], ["N", "6c", 0.0455, 0.3902, 0.2727]], "relaxed_in": "r²SCAN", "starting_structure": "a calculated one from the Materials Project"}, "ground_state": {"method": "r²SCAN", "program": "our DFT code", "energy_above_hull_meV_per_atom": 0, "magnetic_order": "none"}, "notes_on_the_results": {"notes": ["Charges from +3 to −1 were calculated, in a supercell of 84 atoms whose images lie 9.6 Å apart. There, at one mean-value k-point, away from Γ, VASP relaxed 55 defect structures with PBEsol, and then, with r²SCAN, the best at each charge that the defect held. A relaxation stops, often at its first step in the second functional, once it is predicted to gain under 4 meV more in the first or 8 meV in the second, and that gain is counted. One that runs out of steps may have up to 50 meV left. The size correction (after Kumagai and Oba) uses a static permittivity of 7.6 to 7.8 by axis. Each of two sites of Si had its own search through the charges. The numbers here are for the site Si1, on which the defect costs least in r²SCAN, to within 0.05 eV, at a charge of 0.", "VASP then relaxed the perfect cell and six of the defect's structures in HSE06, on the same lattice. The perfect cell's atoms moved by up to 0.01 Å, which gained 0.00 eV, and the defect's structures were given the same moves beforehand. The valence-band top is the perfect cell's highest level, moved by r²SCAN's step from its k-point to the true top, and the gap of 6.1 eV is HSE06's by our DFT code.", "With r²SCAN, VASP also relaxed the states that are stable or nearly so in a larger supercell, of 168 atoms whose images lie 13.4 Å apart, and corrected them likewise. That changed their energies by +0.13 eV at +3, +0.10 eV at +2, 0.00 eV at +1, +0.02 eV at 0 and −0.06 eV at −1. HSE06 wasn't run in that cell, and its energies at those charges are given the same changes.", "As the Fermi level rises through the gap, the defect's charge goes from +2 to +1, then 0, then −1. (+2/+1) lies 0.29 eV above the valence-band top and 5.85 eV below the conduction-band bottom. (+1/0) lies 0.36 eV above the valence-band top and 5.78 eV below the conduction-band bottom. (0/−1) lies 1.48 eV above the valence-band top and 4.66 eV below the conduction-band bottom.", "Counting from the valence-band top, the study from r²SCAN's energies, in the same gap, has (+3/+2) at 0.02 eV; (+2/0) at 0.29 eV; (0/−1) at 1.77 eV.", "At a charge of −1, it has 4 N at 2.08 to 2.14 Å, where Si had 4 N at 1.74 Å. At a charge of 0, with one unpaired electron and 78% of the atoms' spin on one N, it has 5 N at 2.19 to 2.56 Å, where Si had 4 N at 1.74 Å (of which 1 N is now 3.94 Å away), and lies 2.0 Å off the site. At a charge of +1, with two unpaired electrons and 73% of the atoms' spin on one N, it has 5 N at 2.19 to 2.56 Å, where Si had 4 N at 1.74 Å (of which 1 N is now 3.91 Å away), and lies 2.0 Å off the site. At a charge of +2, with one unpaired electron and 78% of the atoms' spin on one N, it has 5 N at 2.18 to 2.50 Å, where Si had 4 N at 1.74 Å (of which 1 N is now 3.15 Å away), and lies 2.1 Å off the site, and one N atom has moved 1.0 Å off its site, and two N have formed a bond of 1.43 Å.", "The defect's own relaxation in HSE06 gained 0.04 eV at +3, 0.02 eV at +2, 0.29 eV at +1, 0.02 eV at 0 and 0.02 eV at −1.", "At a charge of 0 the defect can capture an electron from the conduction-band bottom, which frees 4.66 eV. The atoms then rearrange, by 18.3 amu^½ Å in mass-weighted distance, and give 1.75 eV to phonons, so the emission peaks at 2.91 eV. Of that relaxation, 0.31 eV is the correction for the cell's size, mostly for the ions' polarisation beyond it. The motion and its forces are only those within the cell. An atom moves by 1.5 Å or more, so that distance is too long if a like site lies nearer. By the forces that set off that motion, the phonons' mean energy is 67 meV, and so the Huang–Rhys factor is 26. That makes the band 0.80 eV wide at half its height in the cold, and 0.87 eV at 300 K. The two states' parabolas cross 1.2 eV up, which is the classical barrier to capture without light. Any error in HSE06's gap passes into these energies. One pair of parabolas doesn't describe so long a move, so the phonons' energy, the Huang–Rhys factor and the barrier can't be trusted. In our one test, HSE06 put the emission of C in GaN 0.6 eV too low.", "That near the valence-band top, and at so high a charge, (+2/+1) may not lie in the gap at all, given the error of the correction for the cell's size.", "The levels on the other site are only for information, and are from r²SCAN's energies in the first supercell, counted from HSE06's valence-band top. On Si2 it costs 0.38 eV more in mid-gap, and has (0/−1) at 1.16 eV, though that isn't settled. On Si2 the levels aren't settled, since at a charge of +1 a run didn't finish or didn't settle. So a lower state on another site may have been missed.", "Each charge's spin was chosen at a k-point that splits degenerate levels, and in PBEsol unless another came close there, so a higher one may be the true one. At a charge of 0, +1 and +2 it has moved so far that it is really an interstitial beside a vacancy. Only the nearest neighbours are listed, so longer bonds may be left out. An element's sites are numbered in the order in which the structure lists them.", "The charge +1 is stable by only 0.04 eV, which is within this method's error, so it may not be stable at all. In the study in r²SCAN, the last hole at a charge of +1 is bound hardly more deeply, if at all, than one that traps itself in the perfect crystal, which gains perhaps 0.29 eV with its self-interaction avoided. So it may belong or pass to the host, and that charge may not be stable. HSE06 often makes so wide a gap too narrow, by a few tenths of an eV or, in the widest, by over 2 eV, so levels may lie further from one edge or both than is given, and one just inside the true gap may be missed.", "Another form of this crystal is 3 meV per atom lower, so this one may be unstable to a distortion that this supercell can't hold.", "The functionals r²SCAN, HSE06 and DD-RSH-CAM agree that this defect can turn positive (a donor level) or negative (an acceptor level), but not on its charges: in r²SCAN it is stable at a charge of +3, +2, 0 and −1; in HSE06 at +2, +1, 0 and −1; in DD-RSH-CAM at +3, +2, +1, 0 and −1. A level counts here however deep it is, and needn't dope the crystal. Of the levels that can be compared, (+1/0) differs most: HSE06 and DD-RSH-CAM put it 6% and 16% of the way up their gaps, and differ by 10% of the gap. These results aren't independent: each hybrid starts from r²SCAN's structures and spins and tries no other charge, and r²SCAN takes HSE06's band edges.", "Across a series of dopants on Si's site in this crystal, r²SCAN, HSE06 and DD-RSH-CAM mostly agree on the trend of the levels that all three give as values. Among 11 dopants, 38 pairs of those levels have the same charges and lie at least 5% of the gap apart in some functional, and all three put 37 of these pairs in the same order. That leaves out any level that one of them doesn't settle, on which they may agree less. On whether a dopant can turn positive, negative, both or neither anywhere in the gap, they agree for 6 of the 7 whose stable charges all three give."]}, "run_times": {"this_property": ["Our DFT code, r²SCAN single point (28 atoms, 36 k-points): 8 s on 4 vCPUs (AMD EPYC).", "Our DFT code, HSE06 single point with band energies (28 atoms, 24 k-points, bands at 1 k-point): 51 s on 16 vCPUs (AMD EPYC).", "Our DFT code, r²SCAN single point with band energies (28 atoms, 80 k-points, bands at 4 k-points): 10 s on 4 vCPUs (AMD EPYC).", "Our DFT code, r²SCAN DFPT Γ-point phonons, permittivity and Born charges with their ground state (28 atoms, 36 k-points, further k-points of its own for the field's response): 52 s on 16 vCPUs (AMD EPYC).", "pydefect, finite-size charge corrections, 79 runs: 2 to 6 s each on 4 vCPUs, summing to 3.7 min.", "Its runs, timed or not, include those on the perfect crystal, and the semilocal search for the defect's structures."]}}